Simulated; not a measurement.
{"formula": "MnThI6", "space_group": "P-31m", "property": "magnetic ordering temperature, exchange couplings and magnons", "method": {"name": "r²SCAN+U+rVV10 (U = 1.7 eV on Mn) fit to collinear orders' energies, with a classical Monte Carlo", "program": "The DFT code and UppASD 6.0.2", "known_error": "On oxides and fluorides with a U it was mostly too low, and came within a quarter of the measured ordering temperature for 7 of 9 in our first test but only 1 of 11 in a second, where it gave 0.1 to 2 times the measured one, and it was far too high for a ferromagnetic iodide."}, "notes": ["These values belong to the calculated collinear order, which may well not be the real one, and another order would have others.", "The couplings are from the energies of collinear orders, with the relaxed crystal held. 10 runs were made, in cells of up to 32 atoms. The k-meshes have 9 to 32 points.", "The Curie–Weiss temperature is much rougher than an ordering temperature, and can have the wrong sign where couplings compete.", "With the same couplings, quantum spins S would have mean-field and Curie–Weiss temperatures (S + 1)/S times as large as these classical ones.", "With a U the couplings and magnons may still be too strong. Classical spins order too low, which can hide that in the temperature.", "The values leave out spin–orbit coupling.", "The remaining notes are on the crystal's structure and ground state.", "In our tests on five chlorides and bromides, the gap in r²SCAN with a U was up to 1.5 eV too narrow.", "r²SCAN+U+rVV10 can choose the wrong magnetic order, or give one to a crystal that really has none."], "caution": "Some of these results are doubtful; see the notes after them.", "values": {"neel_temperature_K": null}, "structure": {"cell": {"a": 7.32, "c": 7.281}, "sites": [["Mn", "1a", 0, 0, 0], ["Th", "1b", 0, 0, 0.5], ["I", "6k", 0.3262, 0, 0.2352]], "relaxed_in": "r²SCAN+U+rVV10 (U = 1.7 eV on Mn)", "starting_structure": "a calculated one from the Alexandria database"}, "ground_state": {"method": "r²SCAN+U+rVV10", "program": "dft", "energy_above_hull_meV_per_atom": 42, "magnetic_order": "antiferromagnetic"}, "notes_on_the_results": {"notes": ["The fit is too poor for any of the figures below to be given as a value. Such a misfit comes from couplings of more than two spins, from orbitals that are filled differently in different orders, or from longer couplings than could be fitted.", "They are fitted to E = −Σ J e·e over pairs of unit vectors, so a positive J favours parallel spins. There are 2 couplings, out to 7.3 Å, which take in those of longer bonds. The fit misses the energies by 0.08 meV per spin, where those energies span 1.2 meV per spin. The spins are Mn 5.0 μB, by the orders' net moments.", "The chief couplings in meV, each with the first atom's number of such neighbours and how their spins lie: Mn–Mn −0.41 (2 at 7.28 Å, opposed), −0.08 (6 at 7.32 Å, 67% opposed).", "All of one atom's couplings add up to: Mn +0.99 meV. In such a sum each counts as positive where it favours this order. In the model, parallel spins lie 1.2 meV per spin above this order, with the structure held.", "Cooled in UppASD, the model ends in a spiral or canted state, 0.04 meV per spin below this order. That gain is 7.7% of the cooled state's energy. In that state the Mn–Mn pairs at 7.32 Å that are parallel in this order have a mean cosine of −0.50, and the Mn–Mn pairs at 7.32 Å that are opposed in this order have a mean cosine of −0.50. The gain is under twice what the fit misses its own energies by, so it doesn't show which state is really lower.", "In a classical Monte Carlo (UppASD) the cooled state orders at 2.0 K, against 4.1 K in mean field. That state isn't the collinear order that was calculated. The Curie–Weiss temperature is −5.1 K for these classical spins.", "The remaining notes are on the crystal's structure and ground state.", "The spins lie 7.3 Å or more apart and hardly couple, so they would be paramagnetic at all but the lowest temperatures."]}, "run_times": {"this_property": ["r²SCAN+U+rVV10 single point, 10 runs (spin-polarised): from 10 s (16 atoms, 32 k-points) to 40 s (32 atoms, 9 k-points) on 16 vCPUs (Intel Xeon), summing to 2.9 min.", "UppASD, classical Heisenberg Monte Carlo temperature scan with the model's ground state (2 spins and 8 couplings per cell, supercells of some thousands of spins): 26 s on 16 vCPUs (AMD EPYC).", "Together these used 54 vCPU-minutes."]}}